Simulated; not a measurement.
{"formula": "YbAgO2", "space_group": "R-3m", "property": "effective masses", "method": {"name": "r²SCAN without spin–orbit coupling or phonons, as the bare bands' conductivity masses, averaged over each edge's carriers at 300 K", "program": "The DFT code and BoltzTraP2 26.3.1", "known_error": "We have no test on magnets or on bands as narrow as its electrons', whose masses depend strongly on the functional, and whose real carriers often hop as small polarons."}, "notes": ["A carrier's mass is the harmonic mean over directions.", "The distance to the next band is the least at one k-point, among the states within 0.1 eV of the edge.", "Spin–orbit coupling on its heavy atoms can change the masses markedly.", "The moments are held in their order, which a real crystal may have lost at 300 K. Another order, even of nearly the same energy, can halve or double a heavy mass.", "Values are capped at 50 mₑ. A heavier mass is only rough, and the interpolation's noise can make it far too light.", "The remaining notes are on the crystal's structure and ground state.", "r²SCAN binds trivalent Yb too weakly, by about 0.6 eV for each Yb atom beyond its usual error, and divalent YbCl₂ by 0.4, in our tests against measurement. It also puts Yb's filled 4f levels too high, which narrows the gap of a compound of divalent Yb or closes it.", "Beside the open 4f shell of trivalent Ce, Eu or Yb, the gap in r²SCAN usually opens at the 4f levels, and was 4 to 8 times too narrow in our tests on five oxides.", "With spin–orbit coupling a gap in r²SCAN is usually too narrow, so it needn't be nearer the real one than the gap without.", "r²SCAN can choose the wrong magnetic order, or give one to a crystal that really has none."], "caution": "Some of these results are doubtful; see the notes after them.", "structure": {"cell": {"a": 3.435, "c": 18.54}, "sites": [["Ag", "3a", 0, 0, 0], ["Yb", "3b", 0, 0, 0.5], ["O", "6c", 0, 0, 0.1111]], "relaxed_in": "r²SCAN", "starting_structure": "a calculated one from the Materials Project"}, "values": {"electron_mass_mₑ": 13, "electron_masses_by_direction_mₑ": {"in the ab plane": 9.4, "along c": "over 50"}, "electron_density_of_states_mass_mₑ": 19, "effective_density_of_conduction_states_at_300_K_per_cm3": 2.1e+21, "distance_to_the_next_conduction_band_of_its_spin_eV": 1.58, "hole_mass_mₑ": 2.6, "hole_masses_by_direction_mₑ": {"in the ab plane": 1.9, "along c": 7.5}, "hole_density_of_states_mass_mₑ": 3.6, "effective_density_of_valence_states_at_300_K_per_cm3": 1.7e+20, "distance_to_the_next_valence_band_of_its_spin_eV": 0.0}, "ground_state": {"method": "r²SCAN", "program": "dft", "energy_above_hull_meV_per_atom": 0, "magnetic_order": "antiferromagnetic", "kind_of_order_is_decided_in_this_method": false}, "notes_on_the_results": {"notes": ["Electrons: 9.36 mₑ in the ab plane and 110 along c, with a harmonic mean of 13.4. Their density-of-states mass, with all bands and valleys, is 19.4 mₑ. At the edge's own wavevector, the next band of its spin lies 2.77 eV higher. Among the states within 0.1 eV of the edge, that vertical distance falls to about 1.58 eV.", "Two bands of one spin meet at the valence top.", "The gap of these bands, 0.63 eV, is well under HSE06's, 3.63, so their edges may be other states than the real ones, or have other shapes.", "The magnetic cell is twice as large as the crystal's primitive cell. That folds the bands, so the next band can be the same one, brought from another wavevector.", "The remaining notes are on the crystal's structure and ground state.", "The magnetic order is undecided, since the lowest states are too close to rank with confidence.", "The gap depends on the order: in r²SCAN and on the same k-points, another state, with a net moment of 1.0 μB per formula unit, has a gap that is 0.16 eV narrower."]}, "run_times": {"this_property": ["r²SCAN single point with band energies, 2 runs (8 atoms, 361 k-points, spin-polarised): 55 s (bands at 49 k-points) and 56 s (bands at 36 k-points) on 4 vCPUs (AMD EPYC).", "r²SCAN single point with band energies, 3 runs (8 atoms, 361 k-points, spin-polarised): from 27 s (bands at 144 k-points) to 35 s (bands at 320 k-points) on 16 vCPUs (AMD EPYC), summing to 97 s.", "BoltzTraP2, band interpolation and Boltzmann transport (8 atoms, 6 bands, 189 irreducible k-points): 9 s on 4 vCPUs (Intel Xeon).", "Together these used 34 vCPU-minutes."]}}